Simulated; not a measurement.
{"formula": "SrLaAg2", "space_group": "P4/mmm", "property": "electric field gradients and quadrupole couplings", "method": {"name": "r²SCAN", "program": "dft", "known_error": "In our tests on 74 crystals, 83 quadrupole couplings of various elements lay typically 10% from the measured ones, and within 25% four times in five, though small ones can be far off."}, "notes": ["The gradients are for atoms at rest. Vzz is the tensor's principal value of largest size. A coupling is the size of eQVzz/h, for the isotope's tabulated quadrupole moment Q (Stone, IAEA, INDC(NDS)-0833, 2021)."], "caution": "Some of these results are doubtful; see the notes after them.", "values": {"sites": {"Sr": {"Vzz_1e21_V_per_m2": -2.0, "asymmetry": 0.0, "isotope": "87Sr", "quadrupole_coupling_size_MHz": 14.8, "highest_NQR_line_MHz": 2.46}, "La": {"Vzz_1e21_V_per_m2": -0.36, "asymmetry": 0.0, "Vzz_axis": "along c", "isotope": "139La", "quadrupole_coupling_size_MHz": 1.79, "highest_NQR_line_MHz": 0.383}, "Ag": {"Vzz_1e21_V_per_m2": -2.27, "asymmetry": 0.0}}}, "structure": {"cell": {"a": 3.852, "c": 7.781}, "sites": [["Sr", "1a", 0, 0, 0], ["La", "1b", 0, 0, 0.5], ["Ag", "2h", 0.5, 0.5, 0.2752]], "relaxed_in": "r²SCAN", "starting_structure": "a calculated one from the Alexandria database"}, "ground_state": {"method": "r²SCAN", "program": "dft", "energy_above_hull_meV_per_atom": 21, "magnetic_order": "none"}, "notes_on_the_results": {"notes": ["At La, a coarser mesh of k-points changes the gradient by 17%.", "At Sr and Ag, a coarser mesh of k-points may change the gradient by up to a quarter, or by 0.04 × 10²¹ V/m² where it is small.", "The remaining notes are on the crystal's structure and ground state.", "Learned potentials relaxed some other structures of this formula and put them higher, and DFT didn't calculate them, so one may still be lower."]}, "run_times": {"this_property": ["r²SCAN single point with electric field gradients (4 atoms, 8,820 k-points): 18 s on 16 vCPUs (AMD EPYC).", "r²SCAN single point with electric field gradients (4 atoms, 3,388 k-points): 26 s on 4 vCPUs (AMD EPYC).", "Together these used 6.5 vCPU-minutes."]}}